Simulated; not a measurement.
{"formula": "RbInS2", "space_group": "C2/c", "property": "formation and cohesive energy", "units": {"formation energy": "eV per atom", "cohesive energy": "eV per atom"}, "notes": ["The measured volume is a single paper's, mostly at room temperature, and other papers' can differ from it by 1 or 2%.", "These energies are for 0 K, without zero-point motion, and without spin–orbit coupling unless their method names it.", "The starting structure is a measured one from the Crystallography Open Database, with 32 atoms in the primitive cell.", "A method without structure_from relaxed the crystal itself. Its time sums all of its runs on this crystal, with any search of magnetic orders. A method with structure_from starts from that ground state, whose runs its time leaves out, and so does one with relaxed_again_from, which then relaxes the crystal by its own method. Runs on elements and free atoms, which many crystals share, are mostly left out too. Machines differ, so like runs' times can differ severalfold. K-points are counted before symmetry."], "calculated": {"the local density approximation": [{"method": "LDA", "program": "our DFT code", "notes": ["Its PAW files were made for PBE, and in tests two programs' LDA formation energies typically differed by 0.01 eV per atom, and by 0.02 in oxides."], "values": {"formation energy": -0.993}, "volume_above_measured_percent": -4.9, "vCPU_hours": 0.46, "longest_run": "Our DFT code, LDA single point with band energies (32 atoms, 16 k-points, bands at 15 k-points): 34 s on 16 vCPUs (Intel Xeon)"}], "GGAs": [{"method": "BLYP", "program": "our DFT code", "values": {"formation energy": -1.016}, "volume_above_measured_percent": 13.1, "vCPU_hours": 0.32, "longest_run": "Our DFT code, BLYP single point (32 atoms, 12 k-points, spin-polarised): 28 s on 4 vCPUs (AMD EPYC)"}, {"method": "PBE", "program": "VASP 6.6.1", "values": {"formation energy": -0.961}, "volume_above_measured_percent": 6.4}, {"method": "PBE", "program": "our DFT code", "values": {"formation energy": -0.966}, "volume_above_measured_percent": 6.4, "vCPU_hours": 0.42, "longest_run": "Our DFT code, PBE single point (32 atoms, 12 k-points, spin-polarised): 28 s on 4 vCPUs (AMD EPYC)"}, {"method": "PBEsol", "program": "our DFT code", "values": {"formation energy": -0.966}, "volume_above_measured_percent": 0.1, "vCPU_hours": 0.8, "longest_run": "Our DFT code, PBEsol relaxation (32 atoms, 12 k-points, 5 steps): 43 s on 16 vCPUs (Intel Xeon)"}, {"method": "PBEsol", "program": "VASP 6.6.1", "values": {"formation energy": -0.964}, "volume_above_measured_percent": 0.1}, {"method": "revPBE", "program": "our DFT code", "values": {"formation energy": -0.932}, "volume_above_measured_percent": 12.0, "vCPU_hours": 0.3, "longest_run": "Our DFT code, revPBE single point (32 atoms, 12 k-points, spin-polarised): 28 s on 4 vCPUs (AMD EPYC)"}, {"method": "RPBE", "program": "our DFT code", "values": {"formation energy": -0.933}, "volume_above_measured_percent": 13.5, "vCPU_hours": 0.3, "longest_run": "Our DFT code, RPBE single point with band energies (32 atoms, 12 k-points, bands at 37 k-points): 28 s on 16 vCPUs (Intel Xeon)"}], "GGAs with dispersion forces": [{"method": "BEEF-vdW", "program": "VASP 6.6.1", "values": {"formation energy": -1.006}, "volume_above_measured_percent": 8.0}, {"method": "optB86b-vdW", "program": "VASP 6.6.1", "values": {"formation energy": -1.023}, "volume_above_measured_percent": 1.1}, {"method": "optB88-vdW", "program": "VASP 6.6.1", "values": {"formation energy": -1.059}, "volume_above_measured_percent": 2.2}, {"method": "PBE+D3", "program": "our DFT code", "values": {"formation energy": -1.003}, "volume_above_measured_percent": 1.1, "vCPU_hours": 0.59, "longest_run": "Our DFT code, PBE+D3 single point with band energies (32 atoms, 12 k-points, bands at 8 k-points): 29 s on 16 vCPUs (Intel Xeon)"}, {"method": "rev-vdW-DF2", "program": "VASP 6.6.1", "values": {"formation energy": -1.01}, "volume_above_measured_percent": 1.4}, {"method": "revPBE+D3", "program": "our DFT code", "values": {"formation energy": -1.009}, "volume_above_measured_percent": 1.5, "vCPU_hours": 0.31, "longest_run": "Our DFT code, revPBE+D3 single point (32 atoms, 12 k-points, spin-polarised): 28 s on 4 vCPUs (AMD EPYC)"}, {"method": "rVV10", "program": "VASP 6.6.1", "values": {"formation energy": -1.008}, "volume_above_measured_percent": 2.9}, {"method": "vdW-DF-cx", "program": "VASP 6.6.1", "values": {"formation energy": -1.003}, "volume_above_measured_percent": 0.7}, {"method": "vdW-DF2", "program": "VASP 6.6.1", "values": {"formation energy": -1.07}, "volume_above_measured_percent": 9.9}, {"method": "vdW-DF3-opt2", "program": "VASP 6.6.1", "values": {"formation energy": -1.011}, "volume_above_measured_percent": 0.3}], "meta-GGAs": [{"method": "LAK", "program": "VASP 6.6.1", "values": {"formation energy": -1.25}, "volume_above_measured_percent": 4.0}, {"method": "MS2", "program": "VASP 6.6.1", "values": {"formation energy": -1.057}, "volume_above_measured_percent": 2.2}, {"method": "revTPSS", "program": "VASP 6.6.1", "notes": ["In our tests this functional took one or more elements, which it isn't run on, to energies that seem too low by over 0.1 eV per atom. A compound could do the same."], "values": {"formation energy": -0.995}, "volume_above_measured_percent": 3.9}, {"method": "r²SCAN", "program": "our DFT code", "values": {"formation energy": -1.177, "cohesive energy": 3.44}, "volume_above_measured_percent": 2.9, "vCPU_hours": 0.61, "longest_run": "Our DFT code, r²SCAN single point with band energies (32 atoms, 12 k-points, bands at 15 k-points): 43 s on 16 vCPUs (Intel Xeon)"}, {"method": "r²SCAN", "program": "VASP 6.6.1", "values": {"formation energy": -1.179, "cohesive energy": 3.43}, "volume_above_measured_percent": 3.0}, {"method": "r²SCAN", "program": "ABINIT 10.8.3", "values": {"formation energy": -1.177}, "volume_above_measured_percent": 3.4}, {"method": "r²SCAN+D3", "program": "our DFT code", "values": {"formation energy": -1.189}, "volume_above_measured_percent": 0.5, "vCPU_hours": 0.68, "longest_run": "Our DFT code, r²SCAN+D3 single point with band energies (32 atoms, 12 k-points, bands at 8 k-points): 36 s on 16 vCPUs (Intel Xeon)"}, {"method": "r²SCAN+D4", "program": "our DFT code", "values": {"formation energy": -1.17}, "volume_above_measured_percent": 1.4, "vCPU_hours": 0.48, "longest_run": "Our DFT code, r²SCAN+D4 single point (32 atoms, 12 k-points, spin-polarised): 21 s on 16 vCPUs (Intel Xeon)"}, {"method": "r²SCAN+rVV10", "program": "our DFT code", "values": {"formation energy": -1.177, "cohesive energy": 3.58}, "volume_above_measured_percent": 0.3, "vCPU_hours": 0.76, "longest_run": "Our DFT code, r²SCAN+rVV10 single point with band energies (32 atoms, 12 k-points, bands at 15 k-points): 45 s on 16 vCPUs (Intel Xeon)"}], "hybrid functionals": [{"method": "B3LYP", "program": "our DFT code", "values": {"formation energy": -1.141}, "volume_above_measured_percent": 8.9, "vCPU_hours": 1.5, "longest_run": "Our DFT code, r²SCAN single point with band energies (32 atoms, 12 k-points, bands at 20 k-points): 56 s on 16 vCPUs (Intel Xeon)"}, {"method": "HSE06", "program": "our DFT code", "values": {"formation energy": -1.083}, "volume_above_measured_percent": 3.9, "vCPU_hours": 2.7, "longest_run": "Our DFT code, HSE06 relaxation (32 atoms, 9 k-points, 4 steps): 3.3 min on 32 vCPUs (Intel Xeon)"}, {"method": "HSE06", "program": "VASP 6.6.1", "values": {"formation energy": -1.082}, "volume_above_measured_percent": 3.9}, {"method": "HSE06+D3", "program": "our DFT code", "values": {"formation energy": -1.14}, "volume_above_measured_percent": -2.7, "vCPU_hours": 1.9, "longest_run": "Our DFT code, HSE06+D3 relaxation (32 atoms, 9 k-points, 5 steps): 99 s on 32 vCPUs (Intel Xeon)"}, {"method": "HSEsol", "program": "our DFT code", "values": {"formation energy": -1.09}, "volume_above_measured_percent": -0.5, "vCPU_hours": 6.6, "longest_run": "Our DFT code, HSEsol relaxation (32 atoms, 9 k-points, 5 steps): 8.7 min on 32 vCPUs (AMD EPYC)"}, {"method": "PBE0", "program": "our DFT code", "values": {"formation energy": -1.103}, "volume_above_measured_percent": 3.6, "vCPU_hours": 3.0, "longest_run": "Our DFT code, PBE0 relaxation (32 atoms, 9 k-points, 4 steps): 3.0 min on 32 vCPUs (Intel Xeon)"}, {"method": "r²SCAN0", "program": "our DFT code", "values": {"formation energy": -1.238}, "volume_above_measured_percent": 1.6, "vCPU_hours": 2.2, "longest_run": "Our DFT code, r²SCAN0 relaxation (32 atoms, 9 k-points, 4 steps): 2.0 min on 32 vCPUs (AMD EPYC)"}, {"method": "r²SCANh", "program": "our DFT code", "values": {"formation energy": -1.202}, "volume_above_measured_percent": 2.4, "vCPU_hours": 1.6, "longest_run": "Our DFT code, r²SCAN single point with band energies (32 atoms, 12 k-points, bands at 41 k-points): 82 s on 16 vCPUs (Intel Xeon)"}]}, "without_a_value": [{"methods": ["AM05 in VASP"], "why": "It ran, and gave no value of this that we count. Its report says: Elemental S couldn't be calculated in AM05, so there is no formation energy."}, {"methods": ["SCAN in VASP"], "why": "Our set-up doesn't run it."}, {"methods": ["r²SCAN-L in VASP"], "why": "Our set-up doesn't run it."}, {"methods": ["OFR2 in VASP"], "why": "Our set-up doesn't run it."}], "notes_on_the_results": {"notes_on_several_methods": [{"methods": ["PBE+D3", "revPBE+D3", "rVV10", "r²SCAN+D3", "r²SCAN+D4", "HSE06+D3"], "note": "Its formation energy is from bcc Rb (space group Im-3m), fcc In (space group Fm-3m, not its usual form) and orthorhombic S₈ (space group Fddd)."}]}}